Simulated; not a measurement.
{"formula": "RbBa2LaTe4", "space_group": "P2/m", "property": "band gap", "method": {"name": "HSE06, without phonons or spin–orbit coupling, but for the values that name the coupling", "program": "dft", "known_error": "In our tests on 150 semiconductors to which it gave 1 to 4 eV, HSE06 missed the measured gap by 0.3 eV on average, and was up to about 1 eV too narrow in ionic ones."}, "notes": ["The change that spin–orbit coupling makes to the gap is from HSE06 made self-consistent with it.", "In our tests on 16 gaps under 4 eV, HSE06 with the coupling was 0.2 eV narrower than measured on average, and it can be 1 eV narrower in an ionic crystal."], "values": {"band_gap_eV": 1.59, "gap_type": "direct", "valence_top_at": "Γ", "conduction_bottom_at": "Γ", "least_direct_gap_eV": 1.59, "band_gap_with_spin_orbit_eV": 1.33, "least_direct_gap_with_spin_orbit_eV": 1.33}, "structure": {"cell": {"a": 8.355, "b": 4.872, "c": 8.542, "beta": 108.71}, "sites": [["Rb", "1a", 0, 0, 0], ["Ba", "1e", 0.5, 0.5, 0], ["Ba", "1g", 0.5, 0, 0.5], ["La", "1f", 0, 0.5, 0.5], ["Te", "2m", 0.2338, 0, 0.73], ["Te", "2n", 0.244, 0.5, 0.2707]], "relaxed_in": "r²SCAN+rVV10", "starting_structure": "a calculated one from the Alexandria database"}, "ground_state": {"method": "r²SCAN+rVV10", "program": "dft", "energy_above_hull_meV_per_atom": 68, "band_gap_eV": 1.26, "band_gap_with_spin_orbit_eV": 1.02, "magnetic_order": "none"}, "run_times": {"this_property": ["HSE06 single point with band energies (8 atoms, 54 k-points, bands at 4 k-points): 33 s on 16 vCPUs (Intel Xeon).", "HSE06 single point (8 atoms, 12 k-points): 10 s on 16 vCPUs (Intel Xeon).", "HSE06+SOC single point (8 atoms, 12 k-points): 60 s on 16 vCPUs (Intel Xeon).", "Together these used 27 vCPU-minutes."]}}